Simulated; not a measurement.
{"material": "amorphous Ta₂O₅ on Si", "family": "amorphous insulators on silicon, germanium and other cubic channels", "design": {"channel": "Si", "host": "Ta", "guest": null, "share": 0.1, "nitrogen": 0}, "what": "one periodic stack of amorphous Ta₂O₅ and Si(001), with two interfaces", "formula": "Ta30O91Si88", "method": "A stack is periodic, with two abrupt interfaces on Si(001), and has no native oxide, interlayer, hydrogen or fixed charge. The insulator has just enough extra anions to take the electrons of the faces' cut bonds. The insulator was melted and quenched between the faces by the learned potential PET-MAD, with every mass set to 25 u, under restraints that keep the channel whole, its back bonds free of anions, the anions apart and the film unpolarised. Then r²SCAN relaxed it for up to about eight steps at one k-point, with the channel's inner planes held, and lined up the two sides by the potentials at their atoms. The insulator's edges are medians over 6 cells of the glass alone, which PET-MAD quenched and r²SCAN relaxed. They are from PBE0 with 1/ε∞ of exact exchange, in one snapshot of PET-MAD's zero-point and 300 K vibrations. The channel's edges are HSE06's at r²SCAN's lattice, with the valence edge raised as spin–orbit coupling raises r²SCAN's. The code is our DFT code, but for the channel's lattice and spin–orbit shift and the glass's ε∞, which are VASP's.", "check_against_measurements": {"summary": "This method failed its check, against internal photoemission from one group on 12 channels and photoemission from seven groups on silicon. Between channels, a change in the insulator's conduction edge over the channel's valence edge was 0.68 eV off (root mean square), where 0.5 was allowed and predicting no change gives 0.70. A change of insulator was 0.69 eV off for electrons, against 0.64, and 0.87 for holes, against 0.92. Without silica, both were about twice as far off as predicting no change. Against internal photoemission, the conduction edges of insulators other than silica lay 0.5 eV too low on silicon, on average, and 0.5 eV too high on germanium. Barriers for holes were 0.7 eV too high on average, and Al₂O₃'s and HfO₂'s on silicon 0.9 to 2.3 eV too high. Nine of the alloy channels weren't compared, SiGe among them. The channel's gap, which the barrier for electrons subtracts, is unchecked, as are the density, the permittivity and the bonds.", "properties": {}}, "caveats": ["The potential feels no long-range field, and it sets where the ions near the interface end up, and so the interface's dipole. Melting eight pairs again in r²SCAN moved their mean barriers by up to 0.7 eV, and the standard errors leave that out.", "A stack has a gap if r²SCAN gives it over 0.3 eV at its one k-point. The others are averaged in, and the mean is unsound if they are the majority.", "By our own rule, a cell is partly crystallised if its cations' strongest Bragg peak is over half a perfect crystal's. Glassy ones have 0.15 to 0.4 of it, and some lie between.", "The hybrid's gaps of these glasses can miss those of real films by about 2 eV either way. Silica's is 9.9 eV against a measured 8.9 (Afanas'ev and Stesmans, 2000)."], "against_photoemission": "In this design's mean, the barrier for holes is 0.93 eV above one group's measured value.", "this_stack": {"electron_barrier_ev": 0.94, "hole_barrier_ev": 3.621, "r2scan_gap_at_one_k_point_ev": 1.063}, "mean_of_all_stacks": {"electron_barrier_ev": 0.481, "hole_barrier_ev": 4.081, "percent_with_a_gap": 60.0}, "partly_crystallised": false, "strongest_bragg_peak_of_the_cations": 0.22, "mean_atom_of_the_channel_faces": {"bonds_to_insulator_anions": 2.062, "bonds_to_insulator_cations": 0.0, "bonds_along_the_face": 0.0, "share_with_under_four_bonds": 0.0}, "largest_force_left_ev_angstrom": 0.104, "quench_ps": 13.8, "structure_from_learned_potential": {"lattice_angstrom": [[10.88, 0.0, 0.0], [0.0, 10.88, 0.0], [0.0, 0.0, 31.92]], "sites_fractional": [["Si", 0.0188, 0.0288, 0.425], ["Si", 0.2209, 0.2369, 0.4279], ["Si", 0.9812, 0.4825, 0.422], ["Si", 0.269, 0.7738, 0.4286], ["Si", 0.4766, 0.9777, 0.4257], ["Si", 0.7747, 0.2822, 0.4237], ["Si", 0.5157, 0.5228, 0.4295], ["Si", 0.7217, 0.7293, 0.4259], ["Si", 0.1227, 0.3734, 0.3815], ["Si", 0.3709, 0.1288, 0.3867], ["Si", 0.1254, 0.8788, 0.3853], ["Si", 0.3722, 0.6265, 0.3861], ["Si", 0.6213, 0.3814, 0.3848], ["Si", 0.8741, 0.1302, 0.3829], ["Si", 0.62, 0.8736, 0.3831], ["Si", 0.8705, 0.6282, 0.3836], ["Si", 0.9991, 0.2498, 0.3392], ["Si", 0.2508, 0.0022, 0.3417], ["Si", 0.0005, 0.7523, 0.3423], ["Si", 0.251, 0.5012, 0.3418], ["Si", 0.499, 0.2501, 0.3429], ["Si", 0.7488, 0.9998, 0.3419], ["Si", 0.4969, 0.7474, 0.3408], ["Si", 0.7485, 0.5011, 0.3406], ["Si", 0.125, 0.125, 0.2982], ["Si", 0.375, 0.375, 0.2982], ["Si", 0.125, 0.625, 0.2982], ["Si", 0.375, 0.875, 0.2982], ["Si", 0.625, 0.125, 0.2982], ["Si", 0.875, 0.375, 0.2982], ["Si", 0.625, 0.625, 0.2982], ["Si", 0.875, 0.875, 0.2982], ["Si", 0.0, 0.0, 0.2556], ["Si", 0.25, 0.25, 0.2556], ["Si", 0.0, 0.5, 0.2556], ["Si", 0.25, 0.75, 0.2556], ["Si", 0.5, 0.0, 0.2556], ["Si", 0.75, 0.25, 0.2556], ["Si", 0.5, 0.5, 0.2556], ["Si", 0.75, 0.75, 0.2556], ["Si", 0.125, 0.375, 0.213], ["Si", 0.375, 0.125, 0.213], ["Si", 0.125, 0.875, 0.213], ["Si", 0.375, 0.625, 0.213], ["Si", 0.625, 0.375, 0.213], ["Si", 0.875, 0.125, 0.213], ["Si", 0.625, 0.875, 0.213], ["Si", 0.875, 0.625, 0.213], ["Si", 0.0, 0.25, 0.1704], ["Si", 0.25, 0.0, 0.1704], ["Si", 0.0, 0.75, 0.1704], ["Si", 0.25, 0.5, 0.1704], ["Si", 0.5, 0.25, 0.1704], ["Si", 0.75, 0.0, 0.1704], ["Si", 0.5, 0.75, 0.1704], ["Si", 0.75, 0.5, 0.1704], ["Si", 0.125, 0.125, 0.1278], ["Si", 0.375, 0.375, 0.1278], ["Si", 0.125, 0.625, 0.1278], ["Si", 0.375, 0.875, 0.1278], ["Si", 0.625, 0.125, 0.1278], ["Si", 0.875, 0.375, 0.1278], ["Si", 0.625, 0.625, 0.1278], ["Si", 0.875, 0.875, 0.1278], ["Si", 0.9958, 0.0056, 0.0825], ["Si", 0.2516, 0.2496, 0.0845], ["Si", 0.9927, 0.5084, 0.0879], ["Si", 0.2418, 0.7573, 0.0851], ["Si", 0.5032, 0.9964, 0.0869], ["Si", 0.7488, 0.2518, 0.0855], ["Si", 0.4936, 0.506, 0.0846], ["Si", 0.7449, 0.7566, 0.083], ["Si", 0.115, 0.3836, 0.0478], ["Si", 0.394, 0.1285, 0.0451], ["Si", 0.1289, 0.8897, 0.0393], ["Si", 0.358, 0.627, 0.0424], ["Si", 0.631, 0.3867, 0.0453], ["Si", 0.8673, 0.1319, 0.0387], ["Si", 0.6164, 0.88, 0.0381], ["Si", 0.8793, 0.6368, 0.0429], ["Si", 0.9791, 0.286, 0.0018], ["Si", 0.2861, 0.9971, 0.9994], ["Si", 0.0147, 0.7484, 0.9986], ["Si", 0.2023, 0.5262, 0.001], ["Si", 0.5169, 0.2653, 0.9991], ["Si", 0.7148, 0.0357, 0.9952], ["Si", 0.4612, 0.7672, 0.0001], ["Si", 0.7769, 0.4907, 0.0022], ["O", 0.6407, 0.2107, 0.5601], ["O", 0.9681, 0.7111, 0.7082], ["O", 0.8723, 0.9724, 0.7097], ["Ta", 0.2378, 0.2656, 0.9484], ["O", 0.2194, 0.4422, 0.9597], ["O", 0.395, 0.244, 0.8284], ["O", 0.9762, 0.3721, 0.6181], ["Ta", 0.0212, 0.8689, 0.6906], ["O", 0.9476, 0.8122, 0.9586], ["Ta", 0.7809, 0.1351, 0.6839], ["O", 0.7709, 0.7913, 0.4688], ["O", 0.9869, 0.985, 0.8878], ["Ta", 0.9505, 0.6518, 0.8352], ["Ta", 0.3616, 0.3804, 0.5132], ["O", 0.1662, 0.6211, 0.7568], ["O", 0.1108, 0.701, 0.8353], ["O", 0.601, 0.6779, 0.8872], ["Ta", 0.0688, 0.0929, 0.8469], ["O", 0.927, 0.0437, 0.8126], ["Ta", 0.5555, 0.8328, 0.8569], ["O", 0.6345, 0.4224, 0.6586], ["O", 0.1659, 0.7654, 0.662], ["O", 0.6289, 0.0504, 0.6996], ["Ta", 0.5456, 0.0187, 0.7501], ["O", 0.9558, 0.1884, 0.6781], ["Ta", 0.2119, 0.986, 0.7532], ["O", 0.9639, 0.8871, 0.6345], ["O", 0.0038, 0.2445, 0.86], ["O", 0.7516, 0.2644, 0.7181], ["O", 0.0955, 0.5217, 0.6719], ["O", 0.2587, 0.5109, 0.8295], ["O", 0.773, 0.3142, 0.8186], ["O", 0.2452, 0.0874, 0.9608], ["Ta", 0.9007, 0.4917, 0.5879], ["O", 0.3698, 0.046, 0.7416], ["O", 0.7308, 0.011, 0.5189], ["O", 0.3936, 0.7422, 0.8431], ["O", 0.9585, 0.6352, 0.6155], ["O", 0.1362, 0.7078, 0.5735], ["O", 0.0655, 0.2486, 0.9616], ["O", 0.2611, 0.3103, 0.4701], ["O", 0.6025, 0.189, 0.8574], ["O", 0.4683, 0.9414, 0.8937], ["O", 0.5569, 0.1849, 0.7682], ["O", 0.7052, 0.9688, 0.7737], ["O", 0.8008, 0.2161, 0.9106], ["O", 0.0419, 0.8946, 0.755], ["Ta", 0.9762, 0.8153, 0.5794], ["O", 0.8753, 0.3859, 0.9853], ["O", 0.6208, 0.1511, 0.9754], ["O", 0.8798, 0.3811, 0.4381], ["O", 0.052, 0.5428, 0.4615], ["O", 0.817, 0.792, 0.5607], ["Ta", 0.1514, 0.6304, 0.6296], ["O", 0.8816, 0.4625, 0.6969], ["O", 0.2401, 0.0618, 0.8647], ["O", 0.2394, 0.3027, 0.8912], ["O", 0.3751, 0.8752, 0.44], ["O", 0.7684, 0.9752, 0.9525], ["O", 0.2176, 0.7227, 0.4729], ["O", 0.6186, 0.7466, 0.8056], ["Ta", 0.4152, 0.0863, 0.8626], ["Ta", 0.5562, 0.6947, 0.7553], ["O", 0.6827, 0.4056, 0.8918], ["O", 0.933, 0.5541, 0.7838], ["Ta", 0.0277, 0.5564, 0.7338], ["O", 0.7356, 0.4433, 0.5825], ["O", 0.4071, 0.6206, 0.7671], ["O", 0.7237, 0.2014, 0.6347], ["O", 0.2521, 0.5183, 0.5234], ["Ta", 0.8496, 0.3407, 0.8689], ["O", 0.3708, 0.2887, 0.987], ["O", 0.4614, 0.4718, 0.4736], ["O", 0.0753, 0.3782, 0.7314], ["O", 0.9891, 0.5077, 0.54], ["O", 0.7186, 0.2344, 0.4687], ["O", 0.8884, 0.7314, 0.8841], ["O", 0.9798, 0.9603, 0.5502], ["O", 0.1125, 0.6395, 0.9855], ["O", 0.1206, 0.1303, 0.4406], ["O", 0.72, 0.5565, 0.9607], ["Ta", 0.0469, 0.3342, 0.6752], ["O", 0.8694, 0.7797, 0.8025], ["O", 0.4256, 0.4821, 0.9045], ["O", 0.6215, 0.6252, 0.4401], ["O", 0.6283, 0.4199, 0.7612], ["O", 0.2661, 0.2951, 0.5614], ["Ta", 0.1142, 0.6254, 0.5089], ["O", 0.1456, 0.0996, 0.7918], ["Ta", 0.2767, 0.6812, 0.8053], ["Ta", 0.3551, 0.4014, 0.8577], ["O", 0.3709, 0.8788, 0.9834], ["O", 0.5132, 0.8428, 0.7331], ["O", 0.4481, 0.1848, 0.9122], ["O", 0.4728, 0.4052, 0.5705], ["O", 0.2647, 0.8439, 0.7801], ["O", 0.6701, 0.6185, 0.7186], ["Ta", 0.8618, 0.8852, 0.9107], ["O", 0.2901, 0.5267, 0.6199], ["O", 0.4944, 0.9806, 0.8178], ["O", 0.1564, 0.9844, 0.6965], ["O", 0.946, 0.9752, 0.4651], ["O", 0.9949, 0.7536, 0.5135], ["Ta", 0.6117, 0.3241, 0.6038], ["O", 0.4615, 0.2664, 0.633], ["O", 0.5079, 0.4424, 0.8301], ["O", 0.4997, 0.6708, 0.9626], ["O", 0.9234, 0.4956, 0.8667], ["O", 0.5411, 0.0295, 0.4678], ["O", 0.7146, 0.8956, 0.8754], ["Ta", 0.5752, 0.5559, 0.9259], ["Ta", 0.3261, 0.3533, 0.6111], ["Ta", 0.7138, 0.4452, 0.7087], ["O", 0.5679, 0.3607, 0.9569], ["Ta", 0.6267, 0.244, 0.9151], ["O", 0.4693, 0.2365, 0.5051], ["Ta", 0.6174, 0.1471, 0.5047], ["Ta", 0.593, 0.3085, 0.8064], ["O", 0.2024, 0.2985, 0.6513], ["Ta", 0.8725, 0.9292, 0.7744], ["Ta", 0.8528, 0.8956, 0.5077]]}, "structure_after_r2scan": {"lattice_angstrom": [[10.88, 0.0, 0.0], [0.0, 10.88, 0.0], [0.0, 0.0, 31.92]], "sites_fractional": [["Si", 0.0205, 0.0222, 0.4237], ["Si", 0.22, 0.2282, 0.4242], ["Si", 0.9822, 0.4771, 0.4209], ["Si", 0.2708, 0.7698, 0.4276], ["Si", 0.4765, 0.9727, 0.4254], ["Si", 0.7781, 0.2777, 0.4232], ["Si", 0.5186, 0.5203, 0.4272], ["Si", 0.7233, 0.7242, 0.4249], ["Si", 0.123, 0.3704, 0.3803], ["Si", 0.3739, 0.1241, 0.3858], ["Si", 0.1265, 0.8738, 0.3848], ["Si", 0.3733, 0.6241, 0.3853], ["Si", 0.6237, 0.3767, 0.3847], ["Si", 0.8751, 0.1259, 0.3828], ["Si", 0.6216, 0.8712, 0.3834], ["Si", 0.8726, 0.6253, 0.3835], ["Si", 0.9978, 0.2475, 0.3387], ["Si", 0.2503, 0.9998, 0.3412], ["Si", 0.9999, 0.7505, 0.3416], ["Si", 0.2508, 0.5001, 0.3411], ["Si", 0.4992, 0.249, 0.3422], ["Si", 0.7481, 0.9984, 0.3415], ["Si", 0.4972, 0.7471, 0.3405], ["Si", 0.7487, 0.4998, 0.3405], ["Si", 0.125, 0.125, 0.2982], ["Si", 0.375, 0.375, 0.2982], ["Si", 0.125, 0.625, 0.2982], ["Si", 0.375, 0.875, 0.2982], ["Si", 0.625, 0.125, 0.2982], ["Si", 0.875, 0.375, 0.2982], ["Si", 0.625, 0.625, 0.2982], ["Si", 0.875, 0.875, 0.2982], ["Si", 0.0, 0.0, 0.2556], ["Si", 0.25, 0.25, 0.2556], ["Si", 0.0, 0.5, 0.2556], ["Si", 0.25, 0.75, 0.2556], ["Si", 0.5, 0.0, 0.2556], ["Si", 0.75, 0.25, 0.2556], ["Si", 0.5, 0.5, 0.2556], ["Si", 0.75, 0.75, 0.2556], ["Si", 0.125, 0.375, 0.213], ["Si", 0.375, 0.125, 0.213], ["Si", 0.125, 0.875, 0.213], ["Si", 0.375, 0.625, 0.213], ["Si", 0.625, 0.375, 0.213], ["Si", 0.875, 0.125, 0.213], ["Si", 0.625, 0.875, 0.213], ["Si", 0.875, 0.625, 0.213], ["Si", 0.0, 0.25, 0.1704], ["Si", 0.25, 0.0, 0.1704], ["Si", 0.0, 0.75, 0.1704], ["Si", 0.25, 0.5, 0.1704], ["Si", 0.5, 0.25, 0.1704], ["Si", 0.75, 0.0, 0.1704], ["Si", 0.5, 0.75, 0.1704], ["Si", 0.75, 0.5, 0.1704], ["Si", 0.125, 0.125, 0.1278], ["Si", 0.375, 0.375, 0.1278], ["Si", 0.125, 0.625, 0.1278], ["Si", 0.375, 0.875, 0.1278], ["Si", 0.625, 0.125, 0.1278], ["Si", 0.875, 0.375, 0.1278], ["Si", 0.625, 0.625, 0.1278], ["Si", 0.875, 0.875, 0.1278], ["Si", 0.9989, 0.0023, 0.0831], ["Si", 0.2563, 0.2456, 0.0844], ["Si", 0.9965, 0.5042, 0.0881], ["Si", 0.2451, 0.7541, 0.0851], ["Si", 0.5062, 0.9925, 0.0864], ["Si", 0.7507, 0.2489, 0.0852], ["Si", 0.4963, 0.5034, 0.0847], ["Si", 0.7472, 0.7536, 0.0833], ["Si", 0.1191, 0.3776, 0.0478], ["Si", 0.3986, 0.1243, 0.0443], ["Si", 0.132, 0.8868, 0.0397], ["Si", 0.3606, 0.6217, 0.0423], ["Si", 0.6304, 0.3819, 0.0447], ["Si", 0.8715, 0.1256, 0.039], ["Si", 0.6198, 0.8726, 0.0372], ["Si", 0.8811, 0.6322, 0.0438], ["Si", 0.9807, 0.2808, 0.0027], ["Si", 0.2893, 0.9919, 0.9999], ["Si", 0.0195, 0.7417, 0.0011], ["Si", 0.2045, 0.521, 0.0015], ["Si", 0.5235, 0.2541, 0.9986], ["Si", 0.7245, 0.0242, 0.9953], ["Si", 0.4621, 0.7614, 0.9996], ["Si", 0.7797, 0.485, 0.004], ["O", 0.6418, 0.1881, 0.5606], ["O", 0.9913, 0.6917, 0.7074], ["O", 0.8946, 0.9514, 0.709], ["Ta", 0.238, 0.2619, 0.9492], ["O", 0.2221, 0.4383, 0.9595], ["O", 0.4147, 0.2186, 0.8288], ["O", 0.9934, 0.3542, 0.6174], ["Ta", 0.0448, 0.8487, 0.6894], ["O", 0.9535, 0.8044, 0.9602], ["Ta", 0.8044, 0.1135, 0.6825], ["O", 0.7752, 0.783, 0.4683], ["O", 0.0056, 0.9739, 0.889], ["Ta", 0.9735, 0.634, 0.8359], ["Ta", 0.3629, 0.3684, 0.5078], ["O", 0.1905, 0.5983, 0.754], ["O", 0.1349, 0.679, 0.8339], ["O", 0.6165, 0.6558, 0.8868], ["Ta", 0.0908, 0.0732, 0.8469], ["O", 0.9512, 0.0208, 0.8121], ["Ta", 0.576, 0.8091, 0.8559], ["O", 0.6532, 0.3971, 0.6595], ["O", 0.1861, 0.7446, 0.66], ["O", 0.6508, 0.0292, 0.699], ["Ta", 0.5694, 0.9975, 0.7493], ["O", 0.9785, 0.1685, 0.6766], ["Ta", 0.2364, 0.9644, 0.7525], ["O", 0.982, 0.8703, 0.6341], ["O", 0.0257, 0.2254, 0.8583], ["O", 0.7732, 0.2404, 0.7173], ["O", 0.1109, 0.5031, 0.6699], ["O", 0.2783, 0.4849, 0.8265], ["O", 0.7995, 0.295, 0.8179], ["O", 0.2479, 0.0839, 0.9617], ["Ta", 0.9148, 0.4713, 0.5865], ["O", 0.3937, 0.026, 0.741], ["O", 0.7411, 0.0014, 0.5169], ["O", 0.4139, 0.7171, 0.841], ["O", 0.9716, 0.6151, 0.6139], ["O", 0.1461, 0.6958, 0.5717], ["O", 0.064, 0.2458, 0.9615], ["O", 0.2615, 0.3003, 0.4672], ["O", 0.63, 0.1684, 0.8566], ["O", 0.4848, 0.9123, 0.8926], ["O", 0.5825, 0.1633, 0.7686], ["O", 0.7284, 0.9475, 0.7731], ["O", 0.8236, 0.1994, 0.9107], ["O", 0.0646, 0.8754, 0.7537], ["Ta", 0.9867, 0.8027, 0.5781], ["O", 0.8766, 0.3803, 0.9865], ["O", 0.6315, 0.1422, 0.977], ["O", 0.8804, 0.3783, 0.4385], ["O", 0.0579, 0.5333, 0.4603], ["O", 0.8252, 0.7854, 0.5613], ["Ta", 0.1645, 0.6123, 0.6269], ["O", 0.9007, 0.4432, 0.6984], ["O", 0.2624, 0.0393, 0.8645], ["O", 0.2584, 0.2826, 0.8917], ["O", 0.3738, 0.8727, 0.4404], ["O", 0.7769, 0.969, 0.9512], ["O", 0.2209, 0.7155, 0.4721], ["O", 0.6409, 0.7207, 0.805], ["Ta", 0.4374, 0.0625, 0.8627], ["Ta", 0.5792, 0.6718, 0.7542], ["O", 0.7053, 0.3847, 0.89], ["O", 0.959, 0.5367, 0.7836], ["Ta", 0.0488, 0.5343, 0.7329], ["O", 0.7503, 0.421, 0.5817], ["O", 0.4299, 0.5973, 0.7654], ["O", 0.7448, 0.1791, 0.6339], ["O", 0.259, 0.5081, 0.5225], ["Ta", 0.8705, 0.3237, 0.869], ["O", 0.3841, 0.2847, 0.9804], ["O", 0.4606, 0.468, 0.4708], ["O", 0.0995, 0.3585, 0.7293], ["O", 0.0038, 0.4893, 0.539], ["O", 0.7254, 0.2235, 0.4681], ["O", 0.9189, 0.7233, 0.8836], ["O", 0.9945, 0.9462, 0.5491], ["O", 0.1161, 0.6348, 0.9859], ["O", 0.121, 0.1245, 0.4397], ["O", 0.7239, 0.5498, 0.9617], ["Ta", 0.0704, 0.3146, 0.6729], ["O", 0.8917, 0.7592, 0.8017], ["O", 0.437, 0.4654, 0.9028], ["O", 0.6228, 0.6217, 0.4402], ["O", 0.6532, 0.4005, 0.7622], ["O", 0.2873, 0.2836, 0.559], ["Ta", 0.1222, 0.6137, 0.5075], ["O", 0.1693, 0.0766, 0.7913], ["Ta", 0.2984, 0.656, 0.8033], ["Ta", 0.3734, 0.3783, 0.8564], ["O", 0.3724, 0.8734, 0.9825], ["O", 0.5371, 0.8218, 0.733], ["O", 0.4786, 0.1554, 0.9113], ["O", 0.495, 0.398, 0.5754], ["O", 0.2872, 0.8202, 0.7782], ["O", 0.6902, 0.5969, 0.7167], ["Ta", 0.8787, 0.8744, 0.9114], ["O", 0.3027, 0.5105, 0.6178], ["O", 0.5187, 0.9579, 0.8174], ["O", 0.1823, 0.9607, 0.6955], ["O", 0.9534, 0.9648, 0.4646], ["O", 0.9969, 0.7374, 0.5133], ["Ta", 0.6267, 0.3037, 0.6042], ["O", 0.4773, 0.2432, 0.6324], ["O", 0.5277, 0.4174, 0.8297], ["O", 0.4999, 0.6632, 0.9613], ["O", 0.9447, 0.4795, 0.8666], ["O", 0.5399, 0.0227, 0.4684], ["O", 0.7327, 0.8729, 0.8751], ["Ta", 0.5792, 0.544, 0.9281], ["Ta", 0.3492, 0.3388, 0.6088], ["Ta", 0.7338, 0.4227, 0.7093], ["O", 0.585, 0.348, 0.9544], ["Ta", 0.6493, 0.2266, 0.9157], ["O", 0.4825, 0.2387, 0.5033], ["Ta", 0.6247, 0.1352, 0.5036], ["Ta", 0.6184, 0.285, 0.8075], ["O", 0.2235, 0.2796, 0.6492], ["Ta", 0.8957, 0.9079, 0.7735], ["Ta", 0.861, 0.8836, 0.5067]]}, "definitions": "The barrier for holes is the channel's valence edge less the insulator's, and that for electrons is the insulator's conduction edge less the channel's. By our own rule, the glass's valence edge passes over one filled level for every 20 anions, which in oxides usually puts it 0.2 to 0.7 eV under the highest, and with nitrogen can put it further. Its conduction edge passes over up to as many empty levels that are spread over fewer than ten atoms.", "run_times": ["r²SCAN and HSE06 on the channel's crystal in our DFT code (8 atoms): 26 s on 16 vCPUs (Intel Xeon).", "melt, quench and vibrations of the glass with PET-MAD, 6 runs (98 atoms): 900 to 1,981 s each on 4 vCPUs (AMD EPYC, Intel Xeon).", "r²SCAN relaxation of the glass in our DFT code, 6 runs (98 atoms): 135 to 507 s each on 16 vCPUs (AMD EPYC, Intel Xeon).", "levels of the glass in our DFT code, once with HSE06 and twice with dielectric-dependent PBE0, 6 runs (98 atoms): 205 to 414 s each on 16 vCPUs (AMD EPYC).", "melt and quench of the insulator on the channel with PET-MAD, 10 runs (209 atoms): 581 to 1,205 s each on 16 vCPUs (AMD EPYC, Intel Xeon).", "r²SCAN relaxation of the stack in our DFT code, 10 runs (209 atoms): 126 to 290 s each on 16 vCPUs (AMD EPYC, Intel Xeon)."]}